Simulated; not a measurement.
{"formula": "Pb2DyUS6", "space_group": "R3", "property": "band gap", "method": {"name": "HSE06, without phonons or spin–orbit coupling", "program": "our DFT code", "known_error": "We have no test on such magnets, and in our tests on four magnetic dioxides of actinides HSE06 missed the measured gap by 0.3 eV on average."}, "notes": ["Whether the gap is direct is judged in the zone of the magnetic cell, which is twice as large as the crystal's primitive cell and folds its bands.", "Real 4f levels can lie within the gap, and absorb light below it.", "Spin–orbit coupling, which is left out, splits a partly filled f shell, and may change this gap markedly.", "The remaining notes are on the crystal's structure and ground state.", "Dy is calculated as trivalent, with its 4f electrons held in the core, so their moment and levels are left out. Its PAW file is pslibrary's, regenerated with an added f projector that was set by agreement with VASP.", "A partly filled 5f shell has several states in r²SCAN, and a calculation can end in one that is up to 0.1 eV per atom above the lowest, with another gap and another ranking of the magnetic orders.", "The ground state's moments on uranium are the spins alone, without the orbital moments that spin–orbit coupling brings. The real moments on uranium, and their order, may be quite different, or they may vanish.", "r²SCAN puts the filled 5f levels of uranium too high and the empty ones too low, so the real gap may be much wider than r²SCAN's.", "The ground state's values with spin–orbit coupling are our DFT code's without it, plus the changes that VASP finds in r²SCAN, since our DFT code can't add it with our PAW files that hold 4f electrons in the core.", "r²SCAN+rVV10 can choose the wrong magnetic order, or give one to a crystal that really has none."], "caution": "The crystal's structure or ground state is in some doubt; see the notes after the results.", "structure": {"cell": {"a": 7.149, "c": 17.965}, "sites": [["Pb", "3a", 0, 0, 0], ["Pb", "3a", 0, 0, 0.4967], ["Dy", "3a", 0, 0, 0.2092], ["U", "3a", 0, 0, 0.7062], ["S", "9b", 0.0669, 0.3396, 0.7816], ["S", "9b", 0.0692, 0.7129, 0.283]], "relaxed_in": "r²SCAN+rVV10", "starting_structure": "a calculated one from the Alexandria database"}, "values": {"band_gap_eV": 2.18, "gap_type": "indirect", "least_direct_gap_eV": 2.35, "band_gap_with_spin_orbit_eV": null}, "ground_state": {"method": "r²SCAN+rVV10", "program": "our DFT code", "energy_above_hull_meV_per_atom": 48, "band_gap_eV": 1.38, "band_gap_with_spin_orbit_eV": 1.13, "magnetic_order_without_4f_moments": "antiferromagnetic"}, "notes_on_the_results": {"notes": ["HSE06 with spin–orbit coupling isn't set up here for magnets. The change that the coupling makes in VASP's r²SCAN would leave a gap of 1.93 eV, but what it does to this partly filled shell there needn't hold in HSE06.", "The remaining notes are on the crystal's structure and ground state.", "The spins lie 7.1 Å or more apart and hardly couple, so they would be paramagnetic at all but the lowest temperatures.", "The ground state's band edges weren't searched for again with spin–orbit coupling, so its gap with that may be too wide."]}, "run_times": {"this_property": ["Our DFT code, HSE06 single point with band energies (20 atoms, 16 k-points, bands at 2 k-points, spin-polarised): 6.6 min on 16 vCPUs (Intel Xeon).", "Our DFT code, HSE06 single point with band energies (20 atoms, 16 k-points, bands at 2 k-points, spin-polarised): 3.0 min on 32 vCPUs (Intel Xeon).", "Our DFT code, PBEsol+U single point, 2 runs (20 atoms, 4 k-points, spin-polarised): 15 to 20 s each on 4 vCPUs (Intel Xeon).", "Our DFT code, PBEsol+U search for the lowest filling of the orbitals (20 atoms, 4 k-points, spin-polarised, light settings): 16 s on 4 vCPUs (Intel Xeon).", "Together these used 3.4 vCPU-hours."]}}